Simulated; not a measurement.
{"formula": "YMgIr", "space_group": "P-62m", "property": "electric field gradients and quadrupole couplings", "method": {"name": "r²SCAN", "program": "dft", "known_error": "In our tests on 74 crystals, 83 quadrupole couplings of various elements lay typically 10% from the measured ones, and within 25% four times in five, though small ones can be far off."}, "notes": ["Spin–orbit coupling is left out, which can move the gradients at and beside Ir. In our tests it moved some heavy elements' by next to nothing, and Bi's in Bi₂Se₃ by over half."], "caution": "Some of these results are doubtful; see the notes after them.", "values": {"sites": null}, "structure": {"cell": {"a": 7.229, "c": 4.065}, "sites": [["Y", "3f", 0.4096, 0, 0], ["Mg", "3g", 0.7563, 0, 0.5], ["Ir", "1a", 0, 0, 0], ["Ir", "2d", "1/3", "2/3", 0.5]], "relaxed_in": "r²SCAN", "starting_structure": "a calculated one from the Open Quantum Materials Database"}, "ground_state": {"method": "r²SCAN", "program": "dft", "energy_above_hull_meV_per_atom": 8, "magnetic_order": "none"}, "notes_on_the_results": {"notes": ["The gradients are for atoms at rest. Vzz is the tensor's principal value of largest size, in 10²¹ V/m², and η its asymmetry. C_Q is the size of eQVzz/h, for ¹⁹¹Ir, which has spin 3/2 and Q = +816 mb (Stone, IAEA, INDC(NDS)-0833, 2021). A site's number counts its element's sites in the structure's order. None is given as a value, since a gradient at Ir didn't settle.", "The gradient at Ir1 didn't settle, since its Vzz of about +0.74 changes by 0.43 on a coarser mesh of k-points.", "At Ir2, Vzz = +15.2 along c and η = 0, so ¹⁹¹Ir has C_Q = 300 MHz and its NQR line at 150 MHz.", "By Löwdin's projections, Ir2's d orbitals hold 8.42 electrons, and dxy + dx²−y² − (dxz + dyz)/2 − dz² is +0.04, with z along the axis of Vzz. These counts move charge from anions to cations, so they compare only between sites with like neighbours, and to about 0.03 electron. A positive imbalance makes Vzz more positive, but uneven p orbitals, which aren't counted, often outweigh it.", "Vzz at other sites: Y +2.65, Mg −0.82.", "At another element's site that isn't called unsure, a coarser mesh of k-points may change the gradient by up to a quarter, or by 0.04 × 10²¹ V/m² where it is small.", "The remaining notes are on the crystal's structure and ground state.", "The crystal lies 8 meV per atom above another structure of this formula, one from OQMD in space group Pnma."]}, "run_times": {"this_property": ["r²SCAN single point with electric field gradients (9 atoms, 2,880 k-points, 800 eV cutoff): 63 s on 16 vCPUs (AMD EPYC).", "r²SCAN single point with electric field gradients (9 atoms, 1,296 k-points, 800 eV cutoff): 2.4 min on 4 vCPUs (AMD EPYC).", "r²SCAN single point (9 atoms, 588 k-points): 26 s on 4 vCPUs (AMD EPYC).", "Together these used 28 vCPU-minutes."]}}